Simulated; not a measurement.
{"formula": "Ag3PS4", "space_group": "Pmn2_1", "property": "core-level binding energy in X-ray photoemission", "of": {"line": "P 2p3/2"}, "method": {"name": "HSE06 without the valence electrons' spin–orbit coupling, with a core electron taken out of one atom in a supercell of 32 atoms, and the valence electrons relaxed (ΔSCF)", "program": "dft", "known_error": "In our tests without moments, this calculation in HSE06 missed 25 measured lines of B to Ti by 0.45 eV on average, mostly on the low side."}, "notes": ["The hole leaves the supercell charged. The DFT code adds 0.37 eV for its periodic images, with the electrons' permittivity of 6.4 to 6.6 that it gives in r²SCAN.", "Counted from the valence band's top, an energy tells as much of that top as of the atom's charge, and a spectrum that is counted from the Fermi level would lie higher.", "The energies are the calculation's own, with no measured line to set their scale. In the supercell, the DFT code's search for a lower state of the electrons was off. Satellites, vibrations and surfaces are left out.", "The remaining notes are on the crystal's structure and ground state.", "r²SCAN puts Cu's and Ag's filled d levels too high, so such a compound's gap is typically 0.6 to 1.1 eV too narrow, and can close."], "values": {"binding_energy_from_the_valence_band_top_eV": 131.14, "counted_from": "the valence band's top"}, "structure": {"cell": {"a": 7.638, "b": 6.907, "c": 6.51}, "sites": [["Ag", "2a", 0, 0.1479, 0], ["Ag", "4b", 0.2234, 0.2996, 0.4452], ["P", "2a", 0, 0.8054, 0.4688], ["S", "2a", 0, 0.0763, 0.6011], ["S", "2a", 0, 0.8084, 0.1543], ["S", "4b", 0.2202, 0.6568, 0.567]], "relaxed_in": "r²SCAN", "starting_structure": "a measured one from the Crystallography Open Database"}, "ground_state": {"method": "r²SCAN", "program": "dft", "energy_above_hull_meV_per_atom": 0, "magnetic_order": "none"}, "notes_on_the_results": {"notes": ["The same calculation in plain r²SCAN gives 133.30 eV. Part of that difference is the core's own, and alike in all of the element's crystals."]}, "run_times": {"this_property": ["HSE06 single point (16 atoms, 32 k-points): 76 s on 16 vCPUs (AMD EPYC).", "r²SCAN DFPT permittivity and Born charges with their ground state (16 atoms, 54 k-points, 360-point k-mesh for the field's response in a reduced basis): 10 min on 16 vCPUs (Intel Xeon).", "pydefect, image-charge correction: 2 s on 4 vCPUs (AMD EPYC).", "HSE06 ΔSCF core-level binding energy from a ground state and a spin-polarised core-hole run (32 atoms, 16 k-points): 15 min on 32 vCPUs (AMD EPYC).", "r²SCAN single point (16 atoms, 32 k-points): 7 s on 4 vCPUs (AMD EPYC).", "r²SCAN ΔSCF core-level binding energy from a ground state and a spin-polarised core-hole run (32 atoms, 16 k-points): 63 s on 16 vCPUs (Intel Xeon).", "Together these used 11 vCPU-hours."]}}